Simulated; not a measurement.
{"step": "Ru(EtCp)2* + H* → Ru(EtCp)* + EtCpH*", "abbreviations": {"EtCpH": "1-ethylcyclopentadiene, C7H10", "EtCp": "ethylcyclopentadienyl, C7H9"}, "face": "CsCl-type RuSi(110)", "about": "Part of a network of reactions for the thermal atomic layer deposition of RuSi on itself. The slab was cut from the crystal at rev-vdW-DF2's lattice (a = 2.931 Å), and is 6.3 Å thick, with its lowest 50% of atoms held and Ru and Si outermost. In rev-vdW-DF2 it had the lowest surface energy of 8 endings of 5 low-index faces that aren't polar, each in its smallest cell, at chemical potentials midway between those of the film's equilibria with its two neighbouring solids. In rev-vdW-DF2's tests of this slab with Cl, CO and an adatom, a finer k-mesh than the energies' moved an energy of adsorption by up to 0.03 eV (1.5%), a wider cell (where the site was the same) by 0.02 eV (1.1%), and more held layers by 0.04 eV (2.2%), where the percentages are of those energies' mean size. The film is taken to be this form of the crystal, though it may grow in another, or be amorphous.", "method": "Plane-wave PAW DFT in our DFT code. rev-vdW-DF2 made the structures and vibrations, from starts that learned potentials proposed, and r²SCAN+rVV10, optB88-vdW and RPBE are single points on those structures. optB88-vdW is close kin to rev-vdW-DF2, so their agreement shows little, and RPBE has no dispersion, so it binds large fragments too weakly. A star marks what is adsorbed. Each fragment is alone in its cell on a clean face, where a film that grows is crowded and rough. Energies are electronic, with no zero-point energy unless they say so. The slab is Ru56Si56, with its lowest 56 atoms held, in a cell of 1.70 nm² by 27.5 Å, with a dipole correction. Its k-mesh is 2×2 shifted for structures and 3×3 for energies, which are extrapolated from a Gaussian smearing of 0.2 eV. Each energy had a search for lower electronic states. rev-vdW-DF2's also tested for a magnet, and the other methods have spin only where it found one. Wavenumbers are with the slab held still, so by the reduced mass the stretch of a bond to one of its atoms is too low, by up to about half where that atom is much the lighter. Reactants and products are each at their lowest found, and apart, from runs that aren't among those timed here. For a metal complex that any cycle doses, a whole silane, H2, O2, O3 and N2O, that is only among the forms in which it lands from the gas. Atoms count as bonded within 1.22 times the sum of their covalent radii plus 0.1 Å, and hollows of different stacking aren't told apart.", "search": "The learned potential PET-MAD began 64 scans, and refined the lowest. Another learned potential climbed from 32 copies of the lowest tops. DFT tried 3 of the lowest paths, and a lower one may exist. Moves between sites and conformers are taken to be faster than the step. One calculator jumped between all these structures, which is the likely cause of any warning on its trajectory's energy.", "known_errors": ["Against 15 barriers of small molecules on Ru, Rh, Ir and NiAl, derived from measurements (three are those of functionals that match molecular beams, one of them RPBE), the mean absolute error was 0.41 eV (46% of the mean size) in rev-vdW-DF2, 0.50 (55%) in r²SCAN+rVV10, 0.35 (39%) in optB88-vdW and 0.16 (18%) in RPBE. On average rev-vdW-DF2 put the 7 from the gas 0.56 eV (77%) too low, the 5 splittings on the surface 0.29 eV (31%) too low and the 3 recombinations 0.28 eV (22%) too high. In rev-vdW-DF2, 29 differences between them of over 0.2 eV (0.87 on average) were 58% off, and 86% had the right sign. So rev-vdW-DF2 missed our pass mark (0.2 eV and 25%, with differences under 50% off and 85% right in sign). RPBE met it. Trends between faces are barely tested. No measured case had a halogen, a precursor or a large ligand, or was on Mo or a silicide.", "In all 26 whole reactions that were checked against tabulated enthalpies (of metal halides, carbonyls and RuO₄), all four methods put the way from the gaseous precursor to the film too far uphill, by a mean 1.6 to 1.9 eV a molecule (47% to 57% of the mean size). Their spread doesn't show this error, and how it's shared among the steps is unknown.", "A random 162 steps were searched again on PET-MAD alone, about three times as hard and from another seed. In rev-vdW-DF2 its top was over 0.1 eV lower (about 14% of a typical barrier) in 24, and that much higher in 11. Only 10 of the lower ones were converged saddles that lead to the products, and those were at most 0.5 eV lower.", "As a test of the program alone, VASP made r²SCAN+rVV10 single points on the same structures for 1099 steps of smaller fragments without spin. Its barriers differed from our DFT code's by a mean 0.004 eV (0.6% of their mean size), and by at most 0.03."], "outcome": "On the lowest proposed path DFT couldn't converge this step's saddle, so the barrier is only an estimate, which may be too high or too low. The top is no stationary point: DFT relaxed it with its reacting coordinates held where PET-MAD's path was highest, and with springs on any other bond within the adsorbate that was about to part. ", "reaction_energy_eV": {"rev-vdW-DF2": -1.05, "r²SCAN+rVV10": -1.1, "optB88-vdW": -0.94, "RPBE": -0.2, "range": "0.90 eV, 109% of their mean size (0.16 eV without RPBE)", "signs": "agree"}, "in_rev-vdW-DF2": {"apart": {"Ru(EtCp)2*": "C to 1 Ru", "H*": "H to 1 Ru", "Ru(EtCp)*": "Ru to 2 Ru and 2 Si", "EtCpH*": "C to 1 Ru (×4)"}, "at_the_top": {"bonds_to_the_slab_Å": {"H34–Ru(s)": [1.67]}, "own_bonds_Å": {"C2–C6": 1.53, "Ru1–C9": 2.21, "C6–C9": 1.5, "Ru1–C10": 2.2, "C9–C10": 1.43, "Ru1–C12": 2.19, "C10–C12": 1.43, "Ru1–C14": 2.17, "C12–C14": 1.43, "Ru1–C16": 2.16, "C9–C16": 1.44, "C14–C16": 1.44, "C18–C22": 1.53, "Ru1–C25": 2.23, "C22–C25": 1.5, "Ru1–C26": 2.17, "C25–C26": 1.44, "Ru1–C28": 2.18, "C26–C28": 1.44, "Ru1–C30": 2.23, "C28–C30": 1.43, "Ru1–C32": 2.31, "C25–C32": 1.44, "C30–C32": 1.44}, "bader_charge_e": -0.03, "bader_charges_e": {"Ru1": 0.63, "C2": 0.03, "C6": 0.07, "C9": -0.08, "C10": -0.12, "C12": -0.1, "C14": -0.1, "C16": -0.12, "C18": 0.03, "C22": 0.07, "C25": -0.09, "C26": -0.12, "C28": -0.1, "C30": -0.12, "C32": -0.12}, "work_function_eV": {"clean": 5.13, "with_it": 4.5}, "d_band_centre_of_the_bonded_atoms_when_clean_eV": -1.32, "largest_move_of_a_slab_atom_Å": 0.08, "wavenumbers_cm-1": "6 17 31 33 51 55 62 74 77 97 131 146 181 219 235 250 290 310 339 359 378 393 410 427 436 459 502 557 570 596 604 619 641 761 768 783 787 795 799 812 818 832 836 863 870 885 898 966 968 997 1000 1024 1026 1035 1037 1041 1045 1055 1059 1186 1189 1208 1210 1245 1245 1297 1301 1338 1342 1353 1356 1362 1364 1372 1378 1405 1423 1435 1438 1442 1447 1453 1455 1716 2843 2906 2916 2936 2938 2952 2997 3001 3005 3012 3041 3056 3116 3117 3124 3136 3138 3190"}}, "notes": ["Ru(EtCp)2* is taken as it lands from the gas, with no full bond from its Ru to the slab. A form with one may be much lower, and may be the one in which it lands on another face.", "Whatever has over nine atoms other than H is in a wider cell than the rest. Each energy is taken against its own cell's clean slab."], "run_times": ["a search for a fragment's poses with the learned potential PET-MAD (145 atoms): 1,181 s on 16 vCPUs (AMD EPYC).", "a search for a step's saddles with the learned potential PET-MAD (146 atoms): 7,549 s on 16 vCPUs (AMD EPYC).", "rev-vdW-DF2 search for a saddle and its ends in our DFT code, with the learned potential PET-MAD choosing the steps (146 atoms): 12,511 s on 16 vCPUs (AMD EPYC).", "rev-vdW-DF2 relaxation of a slab in our DFT code (112 atoms): 51 s on 16 vCPUs (AMD EPYC).", "rev-vdW-DF2 single point on a slab in our DFT code, with a search for lower electronic states, 3 runs (112 to 146 atoms): 35 to 836 s each on 16 vCPUs (AMD EPYC, Intel Xeon).", "r²SCAN+rVV10 single point on a slab in our DFT code, with a search for lower electronic states, 2 runs (112 to 146 atoms): 280 to 340 s each on 16 vCPUs (AMD EPYC).", "optB88-vdW single point on a slab in our DFT code, with a search for lower electronic states, 2 runs (112 to 146 atoms): 93 to 97 s each on 16 vCPUs (AMD EPYC).", "RPBE single point on a slab in our DFT code, with a search for lower electronic states, 2 runs (112 to 146 atoms): 56 to 171 s each on 16 vCPUs (AMD EPYC, Intel Xeon).", "searches for saddles and their ends with a learned potential, and not DFT (146 atoms): 40 s on one shared H100.", "rev-vdW-DF2 force constants of an adsorbate by finite differences in our DFT code, 6 runs (146 atoms): 835 to 3,208 s each on 16 vCPUs (AMD EPYC, Intel Xeon)."]}